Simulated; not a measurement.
{"formula": "AlP", "space_group": "F-43m", "property": "the optical frequencies, with the atoms that move in each", "method": {"name": "lattice dynamics at Γ, starting from the crystal as relaxed in r²SCANh", "program": "our DFT code", "run_in": "r²SCANh", "as_run": ["Our DFT code calculated the vibrations at Γ by perturbation theory in r²SCANh, for the relaxed crystal."], "in_general": "The harmonic frequencies at the zone centre of the primitive cell are calculated in the ground state's own method and magnetic order, for a metal or an insulator. They leave out the longitudinal shift, anharmonicity and the rest of the zone, so they can't show that a crystal is stable. Against 15 or more crystals' measurements, r²SCAN's and HSE06's highest frequency was typically 2 or 3% off, more if soft. Our DFT code gives the force constants, or VASP the forces on displaced atoms, from which our own scripts take them. The scripts impose the crystal's symmetry and the acoustic sum rule, and find the modes."}, "notes": ["Our DFT code calculated the vibrations at Γ by perturbation theory in r²SCANh, for the relaxed crystal."], "values": {"lowest_optical_vibration_at_Γ_in_cm⁻¹": 443, "highest_vibration_at_Γ_without_the_longitudinal_shift_in_cm⁻¹": 443}, "structure": {"cell": {"a": 5.475}, "sites": [["Al", "4a", 0, 0, 0], ["P", "4c", 0.25, 0.25, 0.25]], "relaxed_in": "r²SCANh", "starting_structure": "a measured one from the Crystallography Open Database"}, "notes_on_the_results": {"notes": ["Optical vibrations at Γ in cm⁻¹: 443 (×3). Its kinetic energy is 53% Al and 47% P. In a polar crystal these are the transverse frequencies.", "Each element's frequency in cm⁻¹, if one of its atoms moved in every primitive cell, all in step, with the other atoms held, as a root mean square over sites and directions: Al 324 and P 302. That leaves out the forces between an atom and its own copies, the nearest 3.9 Å away, so an atom that moved alone could be far faster. The root mean square of all the frequencies at Γ, with the three acoustic ones as zero, is 313 cm⁻¹."]}, "run_times": {"this_calculation": ["Our DFT code, r²SCANh DFPT Γ-point phonons with their ground state (2 atoms, 6×6×6 k-mesh): 10 s on 16 vCPUs (Intel Xeon)."]}}